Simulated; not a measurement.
{"formula": "SrNi2(AsO4)2", "space_group": "R-3", "property": "surface energy and band edges", "of": {"face": "(0 1 -1 2)", "termination": "O, with Ni at 0.42 Å beneath it as cut"}, "method": {"name": "r²SCAN+U (U = 2.4 eV on Ni) on a slab, with HSE06 for the band edges that are marked so", "program": "dft", "known_error": "Magnets with a gap are untested, and on ten faces of other crystals ionisation energies were on average 0.8 eV too low in r²SCAN and 0.4 eV off in HSE06, and up to 1.7 and 1.1 too low. No slab in those tests had a U."}, "notes": ["The slab was started in the crystal's magnetic order, and no other was tried at the face.", "The band edges are the crystal's own, and leave out the face's states in the gap.", "The moments are sizes, for each element's outermost atoms, however deep those lie. Each is within a sphere whose radius is about 0.4 of its atom's shortest bond, so a change in that bond at the face changes the value by that alone.", "The cut breaks 10.2 Ni–O (2.05 to 2.06 Å) and 10.2 Sr–O (2.87 to 2.98 Å) bonds per nm², for the two new faces together.", "With a U, the d or f electrons at a face may have several states, and no other was sought.", "The slab is bare and stoichiometric. A learned potential (PET-OMat) chose its cut and starting positions, from which r²SCAN+U relaxed it, with its middle held. A reconstruction may have been missed.", "The remaining notes are on the crystal's structure and ground state.", "In our tests on oxides of divalent Mn or Ni, the gap in r²SCAN with a U was mostly too narrow, by up to 1.8 eV.", "r²SCAN+U can choose the wrong magnetic order, or give one to a crystal that really has none."], "caution": "Some of these results are doubtful; see the notes after them.", "structure": {"cell": {"a": 4.939, "c": 22.306}, "sites": [["Sr", "3a", 0, 0, 0], ["Ni", "6c", 0, 0, 0.17], ["As", "6c", 0, 0, 0.4216], ["O", "6c", 0, 0, 0.3474], ["O", "18f", 0.0113, 0.3308, 0.1123]], "relaxed_in": "r²SCAN+U (U = 2.4 eV on Ni)", "starting_structure": "a calculated one from the Open Quantum Materials Database", "slab": {"atoms": 130, "thickness_A": 20.0, "surface_cell": {"a": 7.96, "b": 9.88, "gamma": 90.0}}}, "values": {"surface_energy_J_per_m2": 0.75, "ionisation_energy_eV": 7.18, "electron_affinity_eV": 3.47, "ionisation_energy_hse06_eV": 7.9, "electron_affinity_hse06_eV": 3.08, "gap_at_face_eV": 3.08, "filled_surface_states_above_valence_top_eV": 0.19, "empty_surface_states_below_conduction_bottom_eV": 0.44, "tensile_surface_stress_averaged_over_directions_N_per_m": 0.9, "outer_atoms_move_out_from_slab_middle_A": {"O": 0.0}, "moment_within_spheres_of_topmost_atoms_μB": {"Ni": 1.64}, "their_moment_within_spheres_in_the_crystal_μB": {"Ni": 1.71}}, "ground_state": {"method": "r²SCAN+U", "program": "dft", "energy_above_hull_meV_per_atom": 5, "magnetic_order": "antiferromagnetic"}, "notes_on_the_results": {"notes": ["Those differ slightly, which adds to the error of any difference between the runs, and can by itself fail a check."]}, "run_times": {"this_property": ["The learned potential PET-OMat, first guess at the structure, which DFT may not use (26 atoms): 10 s on 4 vCPUs (Intel Xeon).", "The learned potential PET-OMat, screening and relaxations of candidate slabs, 4 runs: from 2.2 min (at most 96 atoms, 1 face) to 13 min (at most 200 atoms, 6 faces) on 16 vCPUs (AMD EPYC), summing to 23 min.", "r²SCAN+U relaxation in a fixed cell, 2 runs (8 k-points, spin-polarised, cell with vacuum): 91 s (78 atoms, 5 steps) and 92 s (52 atoms, 6 steps) on 16 vCPUs (AMD EPYC).", "r²SCAN+U single point (52 atoms, 15 k-points, spin-polarised, cell with vacuum): 1.7 min on 16 vCPUs (Intel Xeon).", "r²SCAN+U single point, 2 runs (spin-polarised): 38 s (26 atoms, 60 k-points) and 95 s (52 atoms, 6 k-points, cell with vacuum) on 4 vCPUs (AMD EPYC 9R14).", "r²SCAN+U single point (78 atoms, 15 k-points, spin-polarised, cell with vacuum): 7 s on one H100 GPU.", "r²SCAN+U single point with band energies, 3 runs (spin-polarised, cell with vacuum): from 6.0 min (78 atoms, 10 k-points, bands at 22 k-points) to 7.2 min (130 atoms, 9 k-points, bands at 17 k-points) on 16 vCPUs (Intel Xeon), summing to 20 min.", "HSE06 single point with band energies (26 atoms, 16 k-points, bands at 3 k-points, spin-polarised): 36 s on 16 vCPUs (AMD EPYC).", "r²SCAN+U single point with band energies (26 atoms, 16 k-points, bands at 1 k-point, spin-polarised): 13 s on 4 vCPUs (AMD EPYC 9R45).", "r²SCAN+U single point with band energies (26 atoms, 30 k-points, bands at 1 k-point, spin-polarised): 9 s on 16 vCPUs (AMD EPYC).", "HSE06 single point (52 atoms, 6 k-points, spin-polarised, cell with vacuum): 45 min on 16 vCPUs (Intel Xeon).", "r²SCAN+U relaxation in a fixed cell, 4 runs (spin-polarised, cell with vacuum): from 2.0 min (78 atoms, 6 k-points, 6 steps) to 6.9 min (130 atoms, 6 k-points, 7 steps) on 16 vCPUs (Intel Xeon), summing to 15 min.", "r²SCAN+U single point, 8 runs (spin-polarised): from 18 s (26 atoms, 40 k-points) to 3.4 min (130 atoms, 9 k-points, cell with vacuum) on 16 vCPUs, summing to 11 min.", "HSE06 single point, 2 runs (spin-polarised, cell with vacuum): 6.7 min (52 atoms, 6 k-points) and 13 min (78 atoms, 4 k-points) on 16 vCPUs (Intel Xeon).", "Together these used 38 vCPU-hours and 7 s of an H100.", "These runs were for 3 cuts of its faces together."]}}